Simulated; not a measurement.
{"series": "Competing phases: rutile TiO₂ with 4 Mg for Ti in 12 formula units, made neutral, in the lowest arrangement found, stress-free", "what_changes": "what makes it neutral", "about": "These values are gathered from the members' own records, and the series may have further members that aren't given here. A pair of members is compared in the methods that have both. The methods disagree on it if two put it in opposite orders, each by more than any stated margin, and it's otherwise too close to tell if one is within that margin. Signs are counted likewise. A percentage is null where the mean size is within the margin. Agreement between methods doesn't show that they're right.", "quantities": [{"quantity": "the anatase phase's energy over the rutile one's, in meV per formula unit", "methods_and_checks": ["DFT in VASP at 0 K, in small ordered cells, from structures that the learned potential PET-MAD proposed. Each functional has its own relaxations, but for HSE06, which is on the r²SCAN+rVV10 structures. Of the checks against measurements that bear on such cells, r²SCAN+rVV10 passed none and missed 1, as the members' records say. A doped cell is one arrangement in one shape of cell, either of which can decide the sign of a change. Every method here puts undoped anatase, brookite and α-PbO₂-type TiO₂ below rutile, though all three are measured to lie above it."], "members": [{"member": "8 Sb for Ti", "note": "As the cell repeats, its added Sb and Mg atoms form an endless network of sites under 4.7 Å apart.", "r²SCAN+rVV10": 403.5, "PBEsol": 318.8, "LDA": 373.3, "HSE06": 311.1}, {"member": "8 Ta for Ti", "note": "As the cell repeats, its added Ta and Mg atoms form an endless network of sites under 4.7 Å apart.", "r²SCAN+rVV10": 117.2, "PBEsol": 56.5, "LDA": 94.2, "HSE06": 23.1}], "agreement": {"margin": 1.5, "all methods": {"on_each_member's_sign": {"agree": 2, "disagree": 0}, "on_each_pair's_order": {"agree": 1, "disagree": 0}}, "PBEsol against r²SCAN+rVV10": {"on_each_member's_sign": {"agree": 2, "disagree": 0}, "on_each_pair's_order": {"agree": 1, "disagree": 0}, "mean_difference": -72.7, "mean_absolute_difference_as_percent_of_the_mean_size": 27.9, "mean_absolute_difference_in_changes_between_members_as_percent_of_their_mean_size": 8.4}, "LDA against r²SCAN+rVV10": {"on_each_member's_sign": {"agree": 2, "disagree": 0}, "on_each_pair's_order": {"agree": 1, "disagree": 0}, "mean_difference": -26.6, "mean_absolute_difference_as_percent_of_the_mean_size": 10.2, "mean_absolute_difference_in_changes_between_members_as_percent_of_their_mean_size": 2.5}, "HSE06 against r²SCAN+rVV10": {"on_each_member's_sign": {"agree": 2, "disagree": 0}, "on_each_pair's_order": {"agree": 1, "disagree": 0}, "mean_difference": -93.2, "mean_absolute_difference_as_percent_of_the_mean_size": 35.8, "mean_absolute_difference_in_changes_between_members_as_percent_of_their_mean_size": 0.6}}}, {"quantity": "the α-PbO₂-type phase's energy over the rutile one's, in meV per formula unit", "methods_and_checks": ["DFT in VASP at 0 K, in small ordered cells, from structures that the learned potential PET-MAD proposed. Each functional has its own relaxations, but for HSE06, which is on the r²SCAN+rVV10 structures. Of the checks against measurements that bear on such cells, r²SCAN+rVV10 passed none and missed 1, as the members' records say. A doped cell is one arrangement in one shape of cell, either of which can decide the sign of a change. Every method here puts undoped anatase, brookite and α-PbO₂-type TiO₂ below rutile, though all three are measured to lie above it."], "members": [{"member": "8 Sb for Ti", "note": "As the cell repeats, its added Sb and Mg atoms form an endless network of sites under 4.7 Å apart.", "r²SCAN+rVV10": 177.5, "PBEsol": 158.3, "LDA": 166.1, "HSE06": 185.0}, {"member": "8 Ta for Ti", "note": "As the cell repeats, its added Ta and Mg atoms form an endless network of sites under 4.7 Å apart.", "r²SCAN+rVV10": 30.4, "PBEsol": 31.4, "LDA": 29.9, "HSE06": 38.0}], "agreement": {"margin": 1.5, "all methods": {"on_each_member's_sign": {"agree": 2, "disagree": 0}, "on_each_pair's_order": {"agree": 1, "disagree": 0}}, "PBEsol against r²SCAN+rVV10": {"on_each_member's_sign": {"agree": 2, "disagree": 0}, "on_each_pair's_order": {"agree": 1, "disagree": 0}, "mean_difference": -9.1, "mean_absolute_difference_as_percent_of_the_mean_size": 9.7, "mean_absolute_difference_in_changes_between_members_as_percent_of_their_mean_size": 13.7}, "LDA against r²SCAN+rVV10": {"on_each_member's_sign": {"agree": 2, "disagree": 0}, "on_each_pair's_order": {"agree": 1, "disagree": 0}, "mean_difference": -5.95, "mean_absolute_difference_as_percent_of_the_mean_size": 5.7, "mean_absolute_difference_in_changes_between_members_as_percent_of_their_mean_size": 7.4}, "HSE06 against r²SCAN+rVV10": {"on_each_member's_sign": {"agree": 2, "disagree": 0}, "on_each_pair's_order": {"agree": 1, "disagree": 0}, "mean_difference": 7.55, "mean_absolute_difference_as_percent_of_the_mean_size": 7.3, "mean_absolute_difference_in_changes_between_members_as_percent_of_their_mean_size": 0.1}}}]}